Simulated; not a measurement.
{"material": "amorphous Ge₁₉Se₄₄Te₃₇", "family": "infrared chalcogenide glasses", "design": {"base": "Se", "second": "Te", "second_percent": 37, "third": "Ge", "third_percent": 19, "fourth": null, "fourth_percent": 0}, "nominal_atomic_percent": {"Ge": 19.0, "Se": 44.0, "Te": 37.0}, "method": "A learned potential (a NEP) cooled 6 melts of about 100 atoms (starting temperature 1200 K) at 0.7 K/ps, under 0.3 GPa, and another, PET-MAD, annealed them. r²SCAN+rVV10 then relaxed each glass's atoms and volume at 0 K. The melts were cooled under a load, which was chosen to bring six trial glasses near their measured densities. So fast a quench leaves more disorder than a real glass has, and the composition may really crystallise or unmix. The cells were relaxed in r²SCAN+rVV10 at one k-point, without spin, first by VASP and then more tightly by our DFT code, which moved a cell's atoms by up to 1.81 Å. The density, the neighbours, the spectrum and HSE06's levels are our DFT code's, of the cells as it left them. The moduli, the formation energy and any dielectric constant are VASP's, of the cells as VASP had left them. A cell counts as relaxed if no force is over 0.15 eV/Å. A learned potential proposes how the ions follow a strain or a field, and directions in which it slides are pinned. That can leave one cell's modulus a fifth too high. The moduli are Voigt's averages, an upper bound. Neighbours are counted within 0.4 Å of the sum of their covalent radii but not across four-membered rings, and their means are over the atoms. The mean bond length averages each kind of bond's median. The formation energy is from the elements' crystals and molecules, whose runs had their own cutoff and k-meshes, with no correction. The electrons' responses are plain r²SCAN's. The spectrum is our DFT code's, of independent electrons on a 2×2×2 mesh, with the empty bands raised by HSE06's shift. Tauc's line is fitted where α is 100,000 to 400,000 per cm. The index is at 1550 nm, from that spectrum alone. The index leaves out the defects' absorption, below the Tauc gap or under 0.25 eV in r²SCAN. From that cut up to the foot of the range of Tauc's fit, or to 0.2 eV above the cut if that is higher, ε₂ is capped by a curve of Tauc's form, (1 − cut/E)², which is scaled to meet the spectrum there, so that ε₂ falls to zero with no step. That shape is a choice. The index's standard error holds the cut and the cap still. A nearly gapless cell's index can be a fifth from the others'. The gap between a cell's HSE06 levels is left out where its gap at Γ in r²SCAN+rVV10 is under 0.25 eV, as such a cell may have a lower state with spin. In plain r²SCAN the mean gap of the cells whose HSE06 gaps are given is 0.86 eV at Γ, but 0.79 eV on the spectrum's mesh, so a gap at Γ can overstate a cell's band gap.", "check_against_measurements": {"summary": "Against measurements on chalcogenide films and glasses, this method's mean error, and its root-mean-square error in a change, were: density 3% low and 4% (32 cases, and 1 with no value); Young's modulus 14% low and 20% (32 cases); index 7% high and 11% (18 cases); dielectric constant κ 4% high and 24% (8 cases, and 2 with no value); Tauc gap 22% low and 29% (27 cases). Over amorphous materials of all sorts, they were 1% high and 2% for 50 bond lengths, and 1% high and 13% for 53 coordination numbers. Between like materials the Tauc gap did no better than predicting no change. There were too few cases to judge dielectric constant κ. No formation energy or thermal conductivity was compared. The check didn't have the cap on the spectrum, or our DFT code's relaxation, spectra and levels, so the errors with those are untested.", "properties": {"density": {"bar": "met", "least_change_taken_as_resolved": "10%"}, "Young's modulus": {"bar": "missed, with an error in a change of 20%, against a bar of 13% and 44% for predicting no change", "least_change_taken_as_resolved": "22%"}, "refractive index": {"bar": "missed, with an error in a change of 11%, against a bar of 3.5% and 22% for predicting no change", "least_change_taken_as_resolved": "13%"}, "mean bond length": {"bar": "missed, with an error in a change of 2.7% among films, against a bar of 2% and 22% for predicting no change", "least_change_taken_as_resolved": "4%"}, "mean coordination number": {"bar": "missed, with an error in a change of 13% (15% among films), against a bar of 10% and 69% for predicting no change", "least_change_taken_as_resolved": "17%"}}, "failed": {"Tauc gap, between like materials": "an error in a change of 29%, against a bar of 9% and 24% for predicting no change"}}, "density_g_per_cm3": {"mean": 4.847, "standard_error": 0.018, "cells": 6}, "youngs_modulus_gpa": null, "refractive_index": {"mean": 3.128, "standard_error": 0.03, "cells": 6}, "static_dielectric_constant": {"mean": 16.556, "standard_error": 1.114, "cells": 2}, "tauc_gap_ev": {"mean": 1.064, "standard_error": 0.044, "cells": 6}, "mean_coordination": {"mean": 2.433, "standard_error": 0.025, "cells": 6}, "mean_bond_length_angstrom": {"mean": 2.514, "standard_error": 0.004, "cells": 6}, "formation_energy_ev_per_atom": {"mean": -0.062, "standard_error": 0.002, "cells": 6}, "reuss_lower_bound_on_youngs_modulus_gpa": null, "neighbours": {"Ge": {"Se": {"number": 3.404, "median_distance_angstrom": 2.383}, "Te": {"number": 0.588, "median_distance_angstrom": 2.606}}, "Se": {"Ge": {"number": 1.47, "median_distance_angstrom": 2.383}, "Se": {"number": 0.098, "median_distance_angstrom": 2.363}, "Te": {"number": 0.439, "median_distance_angstrom": 2.572}}, "Te": {"Ge": {"number": 0.302, "median_distance_angstrom": 2.606}, "Se": {"number": 0.523, "median_distance_angstrom": 2.572}, "Te": {"number": 1.315, "median_distance_angstrom": 2.788}}}, "spectrum": {"note": "Near and below the gap it includes the defect states that so fast a quench leaves. There one cell's transition can dominate, and so coarse a mesh can exaggerate it. Points that those lowest transitions dominate are left out.", "photon_energy_ev": [0.1, 1.1, 1.6, 2.1, 2.6, 3.1, 3.6, 4.1], "epsilon_2": [0.0, 0.618, 3.378, 6.666, 9.393, 9.956, 8.987, 7.439]}, "each_cells_hse06_gap_between_levels_at_gamma_ev": [1.02, 1.287, null, 1.091, 1.305, 1.415], "hse06_shift_of_the_spectrum_ev": 0.416, "each_cells_refractive_index": [3.192, 3.206, 3.144, 3.12, 3.097, 3.005], "notes_on_the_results": {"why_null": "Values of youngs_modulus_gpa and reuss_lower_bound_on_youngs_modulus_gpa that aren't known to be sound are left out.", "remarks": ["Cell 3 gave no response to a field. As VASP had left it, its gap in r²SCAN is under 0.25 eV, which is too narrow for a finite field.", "Cell 4 gave no response to a field. The electrons didn't reach self-consistency.", "HSE06's highest filled and lowest empty levels at Γ may be a defect's.", "HSE06's shift is how much further apart it puts the six levels on each side of the gap, on average, than r²SCAN does.", "Tauc's line is fitted to the cells' mean r²SCAN spectrum of independent electrons, raised by HSE06's shift, where α is 100,000 to 400,000 cm⁻¹.", "The cells that have a spectrum have a mean density of 4.847 g/cm³.", "The index depends on the place and the shape of its cut. With a linear ramp from 0.2 eV below the cut to 0.2 eV above it, in place of the cap, it would be 3.149."]}, "run_times": ["melt and quench on a learned NEP in LAMMPS, and an anneal on PET-MAD-S 1.6, 6 runs (100 atoms): 1,339 to 1,713 s each on 4 vCPUs (AMD EPYC).", "r²SCAN+rVV10 relaxation in our DFT code, 6 runs (100 atoms): 111 to 396 s each on 8 vCPUs (AMD EPYC).", "r²SCAN optical spectrum and HSE06 levels in our DFT code, 6 runs (100 atoms): 119 to 234 s each on 16 vCPUs (AMD EPYC, Intel Xeon)."]}